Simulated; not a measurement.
{"formula": "Sr2Cu2ZrSe5", "space_group": "C2/m", "property": "phonon spectrum", "method": {"name": "harmonic phonons by finite displacements in r²SCAN", "program": "The DFT code for the forces and phonopy 4.13 for the interpolation, with our own scripts for the force constants and sums", "known_error": "In our tests of r²SCAN on insulators without moments, the highest optical frequency at Γ, without any longitudinal shift, was typically 1.3% from the measured one (91 crystals) and the entropy at 298 K 1.2% (62), with nine in ten within about 6 and 4%, but one soft polar mode was 30% too low."}, "notes": ["The force constants are from frozen waves at 6 distinct wavevectors, on a superlattice that is at least 8 Å across.", "On a superlattice under 10 Å across the displacements may be off by 5% or more, since it has few of the long waves on which they rest.", "The sums over the modes are given whether or not the crystal survives to each temperature, and leave out anharmonicity and thermal expansion.", "An instability between the calculated wavevectors could be missed, as could a weak one to a uniform strain.", "The Debye temperature is that of a Debye spectrum with the same mean frequency, and can lie far from the usual one, which rests on the sound waves.", "The dispersion's lines are in the reciprocal axes of the conventional cell, and run from Γ up to the wave that doubles the primitive cell. A point with * is interpolated, which is least sure for the lowest branches, and can make a real mode imaginary. On a superlattice under 10 Å across, a low mode with * can be off by half or more, as one was in our test of HfVGe. Without the LO–TO splitting, its longitudinal modes may be too low at ζ = 0, and any interpolated point is less sure.", "Wavevectors q are in the reciprocal axes of the conventional cell.", "The remaining notes are on the crystal's structure and ground state.", "r²SCAN puts Cu's and Ag's filled d levels too high, so such a compound's gap is typically 0.6 to 1.1 eV too narrow, and can close."], "caution": "Some of these results are doubtful; see the notes after them.", "structure": {"cell": {"a": 13.59, "b": 4.043, "c": 9.511, "beta": 116.08}, "sites": [["Sr", "4i", 0.1717, 0, 0.7013], ["Cu", "4i", 0.4467, 0, 0.7157], ["Zr", "2a", 0, 0, 0], ["Se", "2d", 0, 0.5, 0.5], ["Se", "4i", 0.1555, 0, 0.3023], ["Se", "4i", 0.3809, 0, 0.0545]], "relaxed_in": "r²SCAN", "starting_structure": "a calculated one, made by putting other elements into a structure from the Materials Project or the Crystallography Open Database and relaxing it with the learned potential PET-OMat"}, "values": {"has_imaginary_modes": false, "highest_frequency_cm-1": 228, "optical_frequencies_at_gamma_cm-1": [42, 48, 57, 61, 69, 81, 82, 88, 93, 100, 105, 110, 126, 136, 142, 146, 155, 157, 161, 177, 183, 185, 198, 199, 202, 202, 215], "frequencies_at_zone_boundary_cm-1": {"q = (1, 0, 0)": [32, 34, 39, 43, 52, 55, 61, 72, 82, 84, 86, 89, 95, 104, 120, 122, 133, 140, 143, 148, 160, 170, 178, 186, 195, 198, 201, 202, 216, 228], "q = (0, 0, 1/2)": [34, 35, 36, 39, 49, 56, 65, 71, 76, 79, 81, 91, 96, 108, 115, 124, 133, 140, 146, 154, 165, 168, 181, 183, 198, 200, 200, 201, 211, 227], "q = (1, 0, 1/2)": [37, 42, 43, 43, 49, 58, 61, 74, 75, 76, 84, 92, 105, 106, 120, 121, 127, 131, 143, 155, 171, 174, 183, 186, 194, 195, 199, 200, 206, 223], "q = (1/2, 1/2, 1/2)": [46, 56, 59, 65, 71, 75, 81, 86, 91, 93, 100, 105, 117, 123, 125, 126, 133, 154, 154, 158, 159, 167, 176, 188, 192, 194, 194, 202, 205, 210], "q = (1/2, 1/2, 0)": [48, 55, 67, 68, 73, 76, 78, 84, 86, 89, 105, 107, 117, 122, 126, 126, 133, 140, 155, 162, 165, 169, 180, 190, 191, 195, 195, 200, 204, 212]}, "dispersion_cm-1": {"(ζ, 0, 0)": {"ζ = 0": [0, 0, 0, 42, 48, 57, 61, 69, 81, 81, 88, 93, 99, 105, 110, 126, 136, 142, 146, 155, 157, 161, 177, 183, 185, 198, 199, 202, 202, 215], "ζ = 1/2*": [30, 33, 43, 45, 48, 50, 57, 69, 75, 82, 86, 88, 97, 105, 124, 124, 128, 138, 145, 157, 158, 169, 177, 185, 190, 197, 198, 200, 212, 219], "ζ = 1": [32, 34, 39, 43, 52, 55, 61, 72, 82, 84, 86, 89, 95, 104, 120, 122, 133, 140, 143, 148, 160, 170, 178, 186, 195, 198, 201, 202, 216, 228]}, "(0, ζ, 0)": {"ζ = 0": [0, 0, 0, 42, 48, 57, 61, 69, 81, 81, 88, 93, 99, 105, 110, 126, 136, 142, 146, 155, 157, 161, 177, 183, 185, 198, 199, 202, 202, 215], "ζ = 1/2*": [49, 53, 65, 70, 72, 76, 79, 85, 87, 95, 96, 105, 116, 122, 125, 126, 134, 149, 156, 156, 163, 174, 178, 189, 192, 193, 196, 200, 204, 212], "ζ = 1": [32, 34, 39, 43, 52, 55, 61, 72, 82, 84, 86, 89, 95, 104, 120, 122, 133, 140, 143, 148, 160, 170, 178, 186, 195, 198, 201, 202, 216, 228]}, "(0, 0, ζ)": {"ζ = 0": [0, 0, 0, 42, 48, 57, 61, 69, 81, 81, 88, 93, 99, 105, 110, 126, 136, 142, 146, 155, 157, 161, 177, 183, 185, 198, 199, 202, 202, 215], "ζ = 1/4*": [20, 20, 35, 42, 46, 56, 62, 71, 81, 81, 83, 91, 99, 106, 113, 125, 133, 141, 146, 153, 162, 167, 180, 181, 195, 198, 199, 201, 204, 222], "ζ = 1/2": [34, 35, 36, 39, 49, 56, 65, 71, 76, 79, 81, 91, 96, 108, 115, 124, 133, 140, 146, 154, 165, 168, 181, 183, 198, 200, 200, 201, 211, 227]}}, "density_of_states": {"bin_width_cm-1": 20, "percent_of_modes": [0, 2, 10, 13, 13, 8, 12, 10, 9, 13, 10, 1]}, "mean_frequency_cm-1": 127, "mean_frequency_by_element_cm-1": {"Sr": 99, "Cu": 122, "Zr": 127, "Se": 140}, "debye_temperature_of_the_mean_frequency_K": 243, "widest_gap_cm-1": 0, "zero_point_energy_meV_per_atom": 23.6, "vibrational_free_energy_meV_per_atom": {"50 K": 23, "100 K": 17, "200 K": -8, "298 K": -45, "600 K": -201, "1000 K": -467}, "vibrational_entropy_J_per_K_mol_atoms": {"50 K": 5.9, "100 K": 16.2, "200 K": 30.9, "298 K": 40.3, "600 K": 57.4, "1000 K": 70.1}, "isochoric_heat_capacity_J_per_K_mol_atoms": {"50 K": 10.5, "100 K": 18.7, "200 K": 23.1, "298 K": 24.1, "600 K": 24.7, "1000 K": 24.9}, "isochoric_specific_heat_at_298_K_J_per_g_K": 0.305, "mean_on_site_force_constant_N_per_m": {"Sr": 60, "Cu": 66, "Zr": 103, "Se": 104}, "rms_displacement_along_one_axis_at_298_K_Å": {"Sr": 0.128, "Cu": 0.124, "Zr": 0.104, "Se": 0.1}, "rms_displacement_along_one_axis_at_0_K_Å": {"Sr": 0.049, "Cu": 0.052, "Zr": 0.043, "Se": 0.044}, "rms_displacement_by_axis_at_298_K_Å": {"Sr": {"a": 0.123, "b": 0.096, "c": 0.165}, "Cu": {"a": 0.12, "b": 0.13, "c": 0.119}, "Zr": {"a": 0.108, "b": 0.106, "c": 0.103}, "Se": {"a": 0.101, "b": 0.097, "c": 0.104}}}, "ground_state": {"method": "r²SCAN", "program": "dft", "energy_above_hull_meV_per_atom": 7, "magnetic_order": "none"}, "notes_on_the_results": {"notes": ["With so small a gap the electrons are smeared by 0.15 eV, as a metal's are, which can put some of them across it.", "The band gap in r²SCAN is too small for Born charges, so the LO–TO splitting is left out near Γ, and the top of each band of modes may be too low. So may the highest frequency, and any gap between the bands may be too wide or not be real.", "The zone's boundary is listed only where a wave doubles the cell. The softest mode there has 36% of its kinetic energy on Cu, 34% on Se and 26% on Sr, and moves the atoms mostly along b. Cu moves furthest.", "The spectrum has no gap wider than 6 cm⁻¹."]}, "run_times": {"this_property": ["r²SCAN single point, 90 runs: from 15 s (10 atoms, 288 k-points) to 82 s (20 atoms, 144 k-points) on 16 vCPUs, summing to 72 min.", "phonopy, phonon spectrum and thermal properties from given force constants (10 atoms): 2 s on 4 vCPUs (AMD EPYC).", "phonopy, phonon density of states from given force constants (10 atoms): 2 s on 4 vCPUs (AMD EPYC).", "phonopy, phonon dispersion from given force constants (10 atoms): 2 s on 4 vCPUs (AMD EPYC).", "Together these used 19 vCPU-hours."]}}